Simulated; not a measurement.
{"material": "Au₅Zn₈ with Pd on 2 of 10 Au sites", "family": "alloyed compounds of solder joints and wire bonds", "design": {"compound": "Au5Zn8", "pad_additive": "Pd", "pad_percent": 20, "solder_additive": "none", "solder_percent": 40}, "formula": "Au4PdZn8", "started_from": "a measured structure of the plain compound (Wyckoff, The Structure of Crystals, second edition, 1931; Crystallography Open Database 5910022)", "space_group_of_that_start": "I-43m", "method": "r²SCAN, at 0 K, with the cell and atoms relaxed and without spin–orbit coupling", "check_against_measurements": {"summary": "For plain compounds the change of volume passed its check against diffraction, where differences between two missed by 1.6 percentage points (root mean square, 106 crystals), or 2.1 for those of Fe and Co (19). So did an additive's effect on it in alloys without Fe or Co, missing by 0.8 in 10 series. The heat was compared with calorimetry on 52 crystals, and on 11 additions, whose effects it missed by 3.7 kJ for each mole of atoms, against a bar of 2.5, and the energy above rivals is unchecked.", "properties": {"change of volume": {"bar": "missed, with an error in an additive's effect of 1.01 percentage points in alloys with Fe or Co, the only ones that missed, against a bar of 1 and 1.7 for predicting no change", "least_change_taken_as_resolved": "2.2 percentage points"}, "heat of reaction": {"bar": "missed, with an error in a change of 11 kJ for each mole of atoms, against a bar of 8 and 27 for predicting no change", "least_change_taken_as_resolved": "11.1 kJ/mol of atoms"}}}, "warnings": "The compound is in the lowest of the ordered structures that were tried, which isn't always the one that is known, and it may form only when hot or under pressure. Most measured compounds of Cu, Ni, Fe and Co give out more heat than is calculated, so a positive heat needn't mean that one doesn't form. The rivals are the elements and a list of binary compounds, calculated in the same way, with no solid solutions or ternary compounds. Phonons aren't tested.", "volume_change_on_forming_from_the_solid_elements_percent": -1.11, "heat_of_formation_kJ_per_mole_of_atoms": -23.98, "energy_above_its_rivals_kJ_per_mole_of_atoms": 1.15, "rivals_lowest_mixture_by_shares_of_the_atoms": {"AuZn": 0.385, "AuZn3": 0.462, "PdZn": 0.154}, "largest_move_of_an_atom_on_relaxing_angstrom": 0.34, "largest_strain_of_the_cells_shape_percent": 0.4, "passes_the_test_of_stability": true, "test_of_stability": "On relaxing, no atom moves by over 0.6 Å and the cell's shape strains by at most 12%. The crystal also lies at most 5 kJ for each mole of atoms above its rivals, or, if the compound without additives already lies above its own rivals, at most 5 kJ more than that.", "volume_cubic_angstrom_per_atom": 15.253, "density_g_per_cm3": 11.869, "structure_before_relaxing": {"cell_angstrom": [[0.0, 6.5559, 4.6357], [6.5559, 0.0, 4.6357], [6.5559, 6.5559, 0.0]], "symbols": ["Au", "Au", "Pd", "Pd", "Au", "Au", "Au", "Au", "Au", "Au", "Zn", "Zn", "Zn", "Zn", "Zn", "Zn", "Zn", "Zn", "Zn", "Zn", "Zn", "Zn", "Zn", "Zn", "Zn", "Zn"], "fractional_positions": [[-0.0, 0.344, -0.0], [0.344, -0.0, 0.656], [-0.0, 0.656, 0.344], [0.656, 0.0, -0.0], [0.3558, 0.3558, 0.6442], [0.3558, 0.6442, -0.0], [0.6442, 0.6442, 0.3558], [0.6442, 0.3558, -0.0], [0.0, 0.0, 0.6442], [-0.0, 0.0, 0.3558], [0.0, 0.7822, -0.0], [0.7822, 0.0, 0.2178], [-0.0, 0.2178, 0.7822], [0.2178, -0.0, 0.0], [0.0, 0.3744, 0.2762], [0.3744, 0.0, 0.3494], [0.0, 0.6256, 0.6506], [0.6256, 0.0, 0.7238], [0.2762, 0.6506, 0.7238], [0.3494, 0.7238, 0.2762], [0.6506, 0.2762, 0.3494], [0.7238, 0.3494, 0.6506], [0.7238, 0.6506, -0.0], [0.2762, 0.3494, 0.3744], [0.3494, 0.2762, -0.0], [0.6506, 0.7238, 0.6256]]}, "structure_after_relaxing": {"cell_angstrom": [[-0.0, 6.5194, 4.6341], [6.5633, -0.0, 4.6341], [6.5633, 6.5194, -0.0]], "symbols": ["Au", "Au", "Pd", "Pd", "Au", "Au", "Au", "Au", "Au", "Au", "Zn", "Zn", "Zn", "Zn", "Zn", "Zn", "Zn", "Zn", "Zn", "Zn", "Zn", "Zn", "Zn", "Zn", "Zn", "Zn"], "fractional_positions": [[0.00099, 0.38708, -0.00099], [0.38708, 0.00099, 0.61292], [3e-05, 0.64123, 0.35877], [0.64123, 3e-05, -3e-05], [0.34288, 0.34288, 0.65712], [0.34878, 0.64471, -0.00218], [0.63834, 0.63834, 0.36166], [0.64471, 0.34878, 0.00869], [0.00218, -0.00869, 0.65122], [-0.00869, 0.00218, 0.35529], [-0.01049, 0.77515, 0.01049], [0.77515, -0.01049, 0.22485], [-0.00829, 0.20265, 0.79735], [0.20265, -0.00829, 0.00829], [0.0086, 0.36843, 0.28946], [0.36843, 0.0086, 0.33351], [0.01027, 0.61975, 0.64518], [0.61975, 0.01027, 0.7248], [0.29331, 0.65901, 0.70669], [0.34609, 0.73094, 0.26906], [0.65901, 0.29331, 0.34099], [0.73094, 0.34609, 0.65391], [0.71054, 0.66649, -0.0086], [0.2752, 0.35482, 0.38025], [0.35482, 0.2752, -0.01027], [0.66649, 0.71054, 0.63157]]}, "additives_sites": "One ordered arrangement, the lowest that the learned potential PET-MAD found on relaxing candidates. It also gave the starting volume.", "unused_percentage": "Where the design's additive is \"none\", nothing is added, and the percentage beside it has no effect.", "run_times": ["search of arrangements with the learned potential PET-MAD (26 atoms): 49 s on 16 vCPUs (AMD EPYC).", "r²SCAN relaxation of the cell, 2 runs (26 atoms): 359 to 1,801 s each on 16 vCPUs (AMD EPYC).", "r²SCAN bands in the DFT code (26 atoms): 116 s on 16 vCPUs (AMD EPYC)."]}